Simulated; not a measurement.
{"film": "densified amorphous SiO₂", "gas": "N₂", "method": "Plane-wave PAW DFT in VASP 6.6.1, at Γ, in fixed periodic cells with one neutral molecule or atom of the gas. The learned potential PET-MAD-S 1.6, with D3, proposed the sites and paths, and chose the optimiser's steps. Any structure here was then relaxed on r²SCAN+rVV10's own forces, with a cutoff of 400 eV and VASP's standard PAW datasets for most non-metals. Those settings also gave the vibrations, and leave multiple bonds such as N₂'s about 1% too long. Energies are single points at those structures, with more accurate datasets and a cutoff of 600 eV, in r²SCAN+rVV10, rev-vdW-DF2, PBE0-D3(BJ) and r²SCAN. The last lacks long-range dispersion, and any of them may prefer another site or path than the first's. Spin is assumed to be absent. Energies have no zero-point or thermal term, unless they say so.", "cells": "The film is modelled by 5 periodic cells, with no surface, which were chosen from 12 for a low energy and a wide gap. Each was built from chosen groups, with no dangling bond, by Wooten, Winer and Weaire's bond switching on our own rough springs, at a chosen 2.7 g/cm³, so its chemistry is assumed, and a deposited film has more defects. The learned potential PET-MAD-S 1.6 then relaxed each, with or without a brief anneal, and kept whichever of 40 or more local disturbances lowered it, and r²SCAN+rVV10 relaxed it to zero stress. This case tried 5 of them, with their atoms relaxed again in VASP.", "check_against_measurements": "This case has no verdict of its own. r²SCAN+rVV10's medians, with zero-point energy, were compared with measurements by marks that were set beforehand. For He, Ne, H₂, O₂, Ar and N₂ in plain, melt-quenched amorphous SiO₂ they're 0.07 eV from silica glass's heats of solution on average, and five bind too strongly. That passes the mark of 0.1 eV, but is 64% of their mean size, so it shows little more than that they're small. SiO₂ of ordinary density that was built by bond switching does the same.", "known_errors": "These are in r²SCAN+rVV10, with percentages of the values' mean size. A case's cells scatter by 0.12 eV (33%) on average, as a standard deviation, so a median of five is itself rough. In cells of 22 films, nearly all of light elements, eight k-points, relaxing at the final settings, or single points in a second code (our DFT code) each moved the value by at most 0.006 eV (under 2%) on average, as did eight copies of the cell with one molecule, in the learned potential. A harder search from another seed found a site more than 0.05 eV lower in 1 of 30 cells, by 0.38 eV (57% of that one).", "film_alone": {"atoms_in_a_cell": {"Si": 40, "O": 80}, "density_g_per_cm3": 2.55, "median_gap_at_Γ_eV": {"r²SCAN+rVV10": 6.13, "rev-vdW-DF2": 5.42, "PBE0-D3(BJ)": 8.2, "r²SCAN": 6.24}}, "definitions": "A cell's energy of solution is that of moving one molecule or atom from the vacuum to the lowest site found in that cell, and is negative where it binds. The gas has to stay whole, with no new covalent bond, though it may bind to a metal's ion, and H₂O, NH₃, HF and H₂ to any cation. The potential relaxed it from dozens of starts in each cell, and r²SCAN+rVV10 from the lowest few of those. A real film also has rare sites that cells so small lack, which could hold the first of a gas more tightly. The gas's vibrations are harmonic, with the film held. One whose force constant is negative or under 0.05 eV/Å² is listed as soft, and is raised to that wherever it's used. The film's strain energy is that of its atoms as they stand, with the gas taken away, minus the relaxed film's. Two of the film's atoms count as bonded up to 0.33 Å beyond their covalent radii's sum, but not a metal to a metal, Si or Ge, nor two cations that only share an edge. A bond is listed as broken or made only if their distance also changes by more than 0.5 Å.", "cells_with_a_value": 5, "free_gas_in_r²SCAN+rVV10": {"bonds_Å": [1.111], "wavenumbers_per_cm": [2500]}, "median_energy_of_solution_eV": {"r²SCAN+rVV10": -0.02, "rev-vdW-DF2": 0.06, "PBE0-D3(BJ)": 0.06, "r²SCAN": 0.27}, "methods_with_dispersion_agree": {"on_the_sign": false, "spread_eV": 0.08}, "r²SCAN+rVV10's_median_with_the_gas's_zero-point_energy_eV": 0.03, "by_cell": {"cell 1": {"energy_above_the_free_gas_eV": {"r²SCAN+rVV10": 0.27, "rev-vdW-DF2": 0.4, "PBE0-D3(BJ)": 0.34, "r²SCAN": 0.57}, "r²SCAN+rVV10": {"zero-point_energy_above_the_free_gas's_eV": 0.05, "gas's_wavenumbers_per_cm": [70, 110, 170, 220, 230, 2490], "gas's_bonds_Å": [1.112], "nearest_contacts_Å": "N···O 2.67, N···O 2.68, N···O 2.69, N···O 2.75, N···O 2.85, N···O 2.87", "gas's_Bader_charge": -0.03, "from_its_centre_to_the_untouched_film's_nearest_atom_Å": 2.47, "film's_largest_move_Å": "O 0.24", "film's_strain_energy_eV": 0.12, "film's_bonds_changed": "none", "gas's_atoms_from_its_centre_Å": "N 0.11 0.11 0.53; N -0.11 -0.11 -0.53", "film's_atoms_within_4_Å_of_that_centre": "O -2.46 -0.90 0.66; O 1.86 1.24 -1.74; O 1.51 2.39 0.57; O 2.32 -1.78 -0.22; O 0.82 -2.09 1.92; O -1.93 1.10 2.29; O -1.80 -2.07 -1.73; Si 2.63 1.96 -0.50; Si -2.93 -1.39 -0.82; Si 0.70 2.10 -2.51; O 0.03 3.08 -1.39; O -0.57 1.32 -3.15; Si 0.38 3.45 0.15; Si -3.11 0.23 1.63; Si 2.00 -2.75 1.03; O -0.77 3.23 1.26; Si -0.92 2.33 2.61; O 0.52 1.82 3.16; O 1.67 -1.88 -2.80; O -3.48 -0.08 -1.59; Si -0.14 -2.14 3.21; O 3.70 1.09 0.32; Si 2.88 -1.92 -1.73"}}, "cell 2": {"energy_above_the_free_gas_eV": {"r²SCAN+rVV10": -0.3, "rev-vdW-DF2": -0.22, "PBE0-D3(BJ)": -0.24, "r²SCAN": -0.02}, "r²SCAN+rVV10": {"zero-point_energy_above_the_free_gas's_eV": 0.04, "gas's_wavenumbers_per_cm": [90, 100, 130, 140, 160, 2500], "gas's_bonds_Å": [1.111], "nearest_contacts_Å": "N···O 2.97, N···O 2.98, N···O 3.00, N···O 3.01, N···O 3.01, N···O 3.07", "gas's_Bader_charge": -0.01, "from_its_centre_to_the_untouched_film's_nearest_atom_Å": 2.97, "film's_largest_move_Å": "O 0.08", "film's_strain_energy_eV": 0.01, "film's_bonds_changed": "none", "gas's_atoms_from_its_centre_Å": "N 0.46 -0.25 0.19; N -0.46 0.25 -0.19", "film's_atoms_within_4_Å_of_that_centre": "O -0.27 -2.75 -1.24; O 0.47 3.07 0.29; O -0.49 -0.75 -3.11; O -1.53 2.16 1.88; O 0.39 -0.84 3.20; O 2.41 -0.62 -2.22; O 2.49 0.62 2.18; O -3.37 -0.34 0.17; O 1.39 1.80 -2.58; O -1.26 1.74 -2.75; O 2.93 2.14 0.12; Si -0.49 -2.35 -2.80; Si 2.02 -0.66 3.03; O 2.69 -2.56 -0.35; Si -1.69 0.32 -3.37; Si -0.70 3.47 1.35; Si 3.38 -1.32 -1.11; O -2.92 -0.13 -2.44; O 0.86 -3.55 1.07; Si 3.57 0.99 1.01; O 3.85 -0.25 0.02; Si -0.18 -3.91 -0.10; O 2.62 -1.95 2.24"}}, "cell 3": {"energy_above_the_free_gas_eV": {"r²SCAN+rVV10": 0.03, "rev-vdW-DF2": 0.12, "PBE0-D3(BJ)": 0.11, "r²SCAN": 0.33}, "r²SCAN+rVV10": {"zero-point_energy_above_the_free_gas's_eV": 0.04, "gas's_wavenumbers_per_cm": [70, 100, 130, 190, 210, 2490], "gas's_bonds_Å": [1.112], "nearest_contacts_Å": "N···O 2.70, N···O 2.77, N···O 2.79, N···O 2.85, N···O 2.87, N···O 2.96", "gas's_Bader_charge": -0.02, "from_its_centre_to_the_untouched_film's_nearest_atom_Å": 2.83, "film's_largest_move_Å": "O 0.12", "film's_strain_energy_eV": 0.06, "film's_bonds_changed": "none", "gas's_atoms_from_its_centre_Å": "N -0.37 0.15 0.38; N 0.37 -0.15 -0.38", "film's_atoms_within_4_Å_of_that_centre": "O 1.77 0.71 2.18; O 1.90 -1.82 1.22; O 0.03 1.35 -2.60; O -0.47 -2.80 0.80; O 0.70 2.72 1.10; O -2.10 1.88 -1.29; O -3.16 0.17 0.44; O -1.47 -2.40 -1.61; Si 2.39 -0.76 2.34; Si 2.10 2.19 1.71; O 0.76 -1.67 -3.01; Si -1.71 -3.12 -0.17; Si 0.99 -3.14 1.38; O 2.68 0.75 -2.27; Si -1.22 2.39 -2.51; Si -3.45 1.18 -0.78; Si 1.58 1.73 -2.93; O 3.13 2.18 0.46; O -1.68 0.89 3.34; Si -0.66 -2.48 -3.00; O -3.04 -2.50 0.49"}}, "cell 4": {"energy_above_the_free_gas_eV": {"r²SCAN+rVV10": -0.15, "rev-vdW-DF2": -0.06, "PBE0-D3(BJ)": -0.11, "r²SCAN": 0.12}, "r²SCAN+rVV10": {"zero-point_energy_above_the_free_gas's_eV": 0.04, "gas's_wavenumbers_per_cm": [50, 90, 120, 140, 180, 2490], "gas's_bonds_Å": [1.113], "nearest_contacts_Å": "N···O 2.78, N···O 2.86, N···O 3.00, N···O 3.05, N···O 3.06, N···O 3.12", "gas's_Bader_charge": -0.01, "from_its_centre_to_the_untouched_film's_nearest_atom_Å": 2.89, "film's_largest_move_Å": "O 0.06", "film's_strain_energy_eV": 0.01, "film's_bonds_changed": "none", "gas's_atoms_from_its_centre_Å": "N 0.33 -0.44 0.09; N -0.33 0.44 -0.09", "film's_atoms_within_4_Å_of_that_centre": "O 1.33 2.58 0.52; O -1.56 -1.52 -2.08; O -2.89 -0.61 0.63; O -1.20 -1.46 2.47; O 0.12 0.15 -3.16; O 3.23 0.57 0.10; Si -2.41 -1.91 1.48; Si -0.27 -1.43 -3.09; Si 2.70 2.10 -0.20; O 1.51 -1.52 2.82; O -1.76 -3.03 0.51; O 2.86 -1.77 -1.22; O 0.78 -2.49 -2.45; O -2.02 1.58 -2.76; O 2.52 2.20 -1.82; Si 0.03 -1.52 3.51; Si -3.72 0.79 0.77; O -3.02 1.68 1.95"}}, "cell 5": {"energy_above_the_free_gas_eV": {"r²SCAN+rVV10": -0.02, "rev-vdW-DF2": 0.06, "PBE0-D3(BJ)": 0.06, "r²SCAN": 0.27}, "r²SCAN+rVV10": {"zero-point_energy_above_the_free_gas's_eV": 0.05, "gas's_wavenumbers_per_cm": [70, 150, 170, 190, 200, 2490], "gas's_bonds_Å": [1.112], "nearest_contacts_Å": "N···O 2.74, N···O 2.79, N···O 2.82, N···O 2.84, N···O 2.98, N···O 2.99", "gas's_Bader_charge": -0.02, "from_its_centre_to_the_untouched_film's_nearest_atom_Å": 2.56, "film's_largest_move_Å": "O 0.23", "film's_strain_energy_eV": 0.08, "film's_bonds_changed": "none", "gas's_atoms_from_its_centre_Å": "N 0.44 0.20 -0.28; N -0.44 -0.20 0.28", "film's_atoms_within_4_Å_of_that_centre": "O -1.79 0.70 -1.99; O 1.38 1.66 1.84; O 0.58 -0.83 2.85; O 1.92 -2.03 -1.17; O -1.45 -1.84 -1.99; O -0.16 -3.15 -0.06; Si 1.73 0.27 2.63; O -0.77 2.96 -0.79; O 2.88 -0.41 1.72; O -2.49 1.68 1.59; Si -1.53 2.29 -2.06; Si -2.54 -0.68 -2.27; Si -1.48 -3.09 -0.95; Si 1.39 -3.36 -0.37; O 2.20 0.01 -3.02; O -1.90 -0.46 3.19; Si 2.09 -1.60 -2.72; Si -3.00 0.32 2.33; O -2.62 -2.79 0.14; Si -0.73 -1.51 3.51"}}}, "run_times": ["r²SCAN+rVV10 relaxation and vibrations of the free gas, in VASP (2 atoms): 443 s on 16 vCPUs (Intel Xeon).", "single points in r²SCAN+rVV10, then rev-vdW-DF2, then r²SCAN, then PBE0-D3(BJ), in VASP, 16 runs (2 to 122 atoms): 156 to 2,596 s each on 16 vCPUs (AMD EPYC, Intel Xeon).", "r²SCAN+rVV10 relaxation of the film alone, in VASP, 10 runs (120 atoms): 204 to 515 s each on 16 vCPUs (AMD EPYC, Intel Xeon).", "the search for sites and paths with the learned potential PET-MAD-S 1.6, 5 runs (122 atoms): 3,525 to 8,783 s each on 16 vCPUs (AMD EPYC).", "r²SCAN+rVV10 relaxation of the gas at a site, in VASP, 12 runs (122 atoms): 210 to 493 s each on 16 vCPUs (AMD EPYC, Intel Xeon).", "r²SCAN+rVV10 search for the saddle at a top, in VASP, 14 runs (122 atoms): 426 to 1,142 s each on 16 vCPUs (AMD EPYC, Intel Xeon).", "r²SCAN+rVV10 relaxations from both sides of the highest top, in VASP, 5 runs (122 atoms): 1,453 to 4,117 s each on 16 vCPUs (AMD EPYC, Intel Xeon).", "single points in r²SCAN+rVV10, in VASP, 10 runs (120 atoms): 213 to 462 s each on 16 vCPUs (AMD EPYC, Intel Xeon).", "r²SCAN+rVV10 vibrations of the gas in the held film, in VASP, 10 runs (122 atoms): 637 to 1,119 s each on 16 vCPUs (AMD EPYC, Intel Xeon)."]}